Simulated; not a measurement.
{"formula": "Ni2ZrSb", "space_group": "P6_3/mmc", "property": "phonon-limited electrical resistivity", "method": {"name": "Harmonic phonons and their coupling to the electrons by linear response in r²SCAN, without spin–orbit coupling, and then the Boltzmann equation, whose result our own script scales to the converged plasma energy", "program": "dft", "known_error": "In our tests it gave 0.35 to 1.6 times the measured resistivities of 37 compounds, and typically 0.85 times."}, "notes": ["The mesh of phonons stands for a supercell 13 Å wide. The electrons' smearing of 0.4 eV, with which the phonons were calculated, can hide a weak charge-density wave. For the sums over the Fermi surface, the phonons and their coupling were interpolated onto a much denser mesh.", "The resistivity that is given without an axis is the inverse of the conductivity's mean over directions, the mean free path is a mean too, and the plasma energy a root mean square.", "Spin fluctuations are left out, and if they are strong here they would add to the resistivity.", "In our tests on 20 superconductors, λ in r²SCAN was typically 1.5 times the value inferred from experiment."], "caution": "Some of these results are doubtful; see the notes after them.", "values": {"resistivity_300K_microohm_cm": 56, "resistivity_by_axis_300K_microohm_cm": {"a": 43, "c": 150}, "resistivity_rise_300K_percent_per_K": 0.36, "resistivity_77K_microohm_cm": 9.4, "resistivity_of_8nm_wire_along_best_of_three_axes_300K_microohm_cm": 59, "current_weighted_mean_free_path_300K_nm": 4.0, "drude_lifetime_300K_fs": 8.8, "electronic_thermal_conductivity_by_wiedemann_franz_300K_W_per_m_K": 13, "plasma_energy_eV": 3.2, "plasma_energy_by_axis_eV": {"a": 3.6, "c": 1.8}, "root_mean_square_fermi_speed_1e6_m_per_s": 0.28, "states_of_both_spins_at_fermi_level_per_eV_per_atom": 0.77, "electron_phonon_coupling_lambda": 0.52, "transport_electron_phonon_coupling": 0.57, "phonon_energy_below_which_half_of_the_transport_coupling_lies_meV": 15, "phonon_energy_below_which_half_of_the_resistivity_at_77K_lies_meV": 13}, "structure": {"cell": {"a": 4.195, "c": 8.294}, "sites": [["Ni", "4f", "1/3", "2/3", 0.596], ["Zr", "2c", "1/3", "2/3", 0.25], ["Sb", "2a", 0, 0, 0]], "relaxed_in": "r²SCAN", "starting_structure": "a calculated one from the Open Quantum Materials Database"}, "ground_state": {"method": "r²SCAN", "program": "dft", "energy_above_hull_meV_per_atom": 30, "magnetic_order": "none"}, "notes_on_the_results": {"notes": ["The density of states is averaged over much less than 0.1 eV, and a mean over that range differs from it.", "In μΩ cm, the resistivity is 1207 times the transport coupling, λ_tr, over the square of the plasma energy in eV, times 0.97 for how fully 300 K excites the phonons, and times 0.84 for the rest: the current favours the states that scatter least, and the bands change within kT of the Fermi level. The rise with temperature and the value at 77 K are by Ziman's formula, which at 77 K lay 10 to 80% above the full Boltzmann equation in our tests.", "The wire is a square one along a, the best of three directions at right angles, whose walls scatter every electron diffusely. Wires in other directions may differ: in our two tests on cubic metals, they gave up to 7% more in NiAl, and about twice as much in ReO₃.", "The mean free path isn't scaled to the converged plasma energy, and its convergence with the mesh for the Fermi surface wasn't checked. With an eighth of the points on the mesh for the Fermi surface, the resistivity comes out within 1%, and the wire's differs by under 1%. The density of states on the mesh for the Fermi surface is 6% above the converged one, so λ is probably about as much too high. The figure that is given for the states at the Fermi level is the converged one, and not the mesh's. There were 2 runs, in which the phonons' mesh, the k-points and the Fermi surface's mesh stood for supercells of the following widths. At 13, 38 and 101 Å, the Fermi surface wasn't well resolved, and λ was 0.52. The run at 13, 38 and 151 Å gave this result. The phonons' own mesh wasn't refined. At q = (0.5, 0, 0) and q = (0.5, 0, 0.5) in the reciprocal axes of the cell that is given, where a distortion would double the primitive cell, the phonons are merely interpolated, so an instability there could be missed."]}, "run_times": {"this_property": ["r²SCAN single point, 2 runs (8 atoms): 9 s (108 k-points) and 20 s (864 k-points) on 4 vCPUs (Intel Xeon).", "r²SCAN relaxation (8 atoms, 405 k-points, 3 steps): 19 s on 4 vCPUs (Intel Xeon).", "r²SCAN DFPT electron–phonon coupling with its ground state, Boltzmann resistivity and Eliashberg equations, 2 runs (8 atoms, 486 k-points, 18-point q-mesh): 16 min (9,216-point fine k- and q-mesh) and 19 min (31,104-point fine k- and q-mesh) on 60 vCPUs (Intel Xeon).", "Together these used 35 vCPU-hours."]}}